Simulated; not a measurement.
{"formula": "Zr2At3Br3", "space_group": "P-62m", "property": "relaxed structure and formation energy", "method": {"name": "r²SCAN+rVV10", "program": "our DFT code", "known_error": "On crystals of molecules or chains in our tests, it missed measured formation enthalpies by 0.07 eV per atom and volumes by 3% on average."}, "notes": ["A learned potential took the relaxation's first steps, and DFT finished it. No distortion of lower symmetry was looked for, except any that an order of spins or orbitals brings, so the crystal may be unstable against one.", "The values with spin–orbit coupling rest on a further run, with no atom moved. All the others leave it out. In our tests on six compounds, our DFT code and VASP differed by 0.01 eV per atom on average in the coupling's effect on the formation energy.", "The hull is built from a list of measured and predicted phases of these elements, in the same method. Most of those were relaxed by a learned potential and then loosely by DFT, which in a few left the potential's cell as it was.", "Our list of phases has no other structure of this formula, so none was compared.", "Nearly all the compounds of At from which the hull is built are copies of like elements' compounds, so a missing competing phase is likelier than usual.", "Spin–orbit coupling, left out unless a result names it, is strong in At. In our r²SCAN tests it raised four astatides' formation energies by 0.2 eV per At atom, lowered KAtF₄'s by as much, and narrowed the astatides' gaps by up to 0.9 eV.", "Astatine has no stable isotope, so this crystal is radioactive."], "caution": "Some of these results are doubtful; see the notes after them.", "values": {"formation_energy_eV_per_atom": -1.196, "energy_above_hull_meV_per_atom": 15, "band_gap_eV": 0.24, "gap_is_direct": false, "least_direct_gap_eV": 0.49, "density_g_per_cm3": 5.86, "volume_Å3_per_atom": 37.24, "magnetic_order": "none", "list_of_orders": [{"order": "spins opposed in all of the Zr–Zr pairs at 3.07 Å and none at 7.32 Å (0.2 μB on Zr)", "energy_meV_per_magnetic_atom": -3.6}, {"order": "spins opposed in all of the Zr–Zr pairs at 3.07 Å and 2/3 at 7.32 Å (0.2 μB on Zr)", "energy_meV_per_magnetic_atom": -3.4}, {"order": "spins opposed in all of the Zr–Zr pairs at 3.07 Å and 1/3 at 7.32 Å (0.2 μB on Zr)", "energy_meV_per_magnetic_atom": -3.2}, {"order": "no moments", "energy_meV_per_magnetic_atom": 0}], "formation_energy_with_spin_orbit_eV_per_atom": -1.124, "band_gap_with_spin_orbit_eV": 0.2, "least_direct_gap_with_spin_orbit_eV": 0.45, "dimensions_of_bonding": 1, "is_polar": false, "nearest_neighbours_Å": {"Zr–Br": 2.69, "Zr–At": 3.02}, "neighbours": {"Zr": "3 Br at 2.69 Å, 2 Zr at 3.00 and 3.47 Å and 3 At at 3.02 Å [ZrBr₃At₃ octahedron]", "At": "2 Zr at 3.02 Å (70° apart)", "Br": "2 Zr at 2.69 Å (68° apart)"}, "lowest_mixture_of_other_formulas": [{"formula": "ZrBr3", "space_group": "Pmmn", "share_of_atoms": 0.5, "formation_energy_eV_per_atom": -1.587}, {"formula": "ZrAt3", "space_group": "Pmmn", "share_of_atoms": 0.5, "formation_energy_eV_per_atom": -0.836, "structure_is_by_analogy": true}], "energy_above_that_mixture_meV_per_atom": 15}, "structure": {"cell": {"a": 7.294, "c": 6.465}, "sites": [["Zr", "2e", 0, 0, 0.2683], ["At", "3f", 0.339, 0, 0], ["Br", "3g", 0.6939, 0, 0.5]], "relaxed_in": "r²SCAN+rVV10", "before_relaxation": {"source": "a guess, made by putting other elements into another crystal's structure, with its cell estimated from like compounds, by learned potentials and a fit to DFT's volumes", "space_group": "P-62m", "cell": {"a": 7.587, "c": 6.614}, "sites": [["Zr", "2e", 0, 0, 0.2702], ["At", "3f", 0.3245, 0, 0], ["Br", "3g", 0.7076, 0, 0.5]]}}, "notes_on_the_results": {"notes": ["With a gap as narrow as this crystal's, r²SCAN+rVV10 can put the wrong valley lowest, as it does in Ge.", "Through its 3 Br, Zr shares a face with 1 Zr. That count leaves out At.", "The strongest bonds, judged by their lengths, form chains, and the shortest contact between those is At–Br at 4.14 Å.", "The formation energy is relative to ω-Zr (lower in r²SCAN+rVV10 than its usual form), solid At₂ (a calculated form, as the solid has never been made) and solid Br₂.", "The relaxed crystal is itself among the listed phases, one built by analogy with a form of Zr₂I₃Br₃.", "This is the lowest state found from nine collinear starts. The list's distances and energies, per Zr, are from rougher runs with fewer k-points, on the structure relaxed from parallel spins. With the two compared states relaxed and with the full k-points, the lowest of them loses its moments.", "The band gap is indirect, from H to M. The least direct gap lies at L.", "Spin–orbit coupling changes the gap by at most a third, and on average narrows the direct gaps by under a third of the least one, so the bands are taken not to be inverted by it.", "In r²SCAN+rVV10, a gap as narrow as this crystal's is often half the real one, or less."]}, "run_times": {"relaxation_and_ground_state": ["The learned potential PET-MAD, first guess at the structure, which DFT may not use (8 atoms): 12 s on 4 vCPUs (AMD EPYC).", "Our DFT code, r²SCAN+rVV10 single point, 8 runs (8 atoms): from 27 s (4×4×4 k-mesh) to 1.8 min (150 k-points, spin-polarised, light settings) on 4 vCPUs (Intel Xeon), summing to 6.8 min.", "Our DFT code, r²SCAN+rVV10 single point, 7 runs (spin-polarised, light settings): from 36 s (16 atoms, 75 k-points) to 5.6 min (32 atoms, 72 k-points) on 16 vCPUs (Intel Xeon), summing to 17 min.", "Our DFT code, r²SCAN+rVV10 relaxation, unconverged (8 atoms, 80 k-points, 31 steps): 12 min on 4 vCPUs (Intel Xeon).", "Our DFT code, r²SCAN+rVV10 relaxation (8 atoms, 80 k-points, 2 steps): 47 s on 4 vCPUs (Intel Xeon).", "Our DFT code, r²SCAN+rVV10 relaxation, 3 runs (8 atoms): from 89 s (80 k-points, spin-polarised, 4 steps) to 5.2 min (392 k-points, 17 steps) on 16 vCPUs (Intel Xeon), summing to 8.4 min.", "Our DFT code, r²SCAN+rVV10 single point with band energies (8 atoms, 5×5×5 k-mesh, bands at 70 k-points): 21 s on 16 vCPUs (Intel Xeon).", "Our DFT code, r²SCAN+rVV10 single point with band energies, 3 runs (8 atoms, 5×5×5 k-mesh): from 49 s (bands at 14 k-points) to 77 s (bands at 44 k-points) on 4 vCPUs (Intel Xeon), summing to 3.1 min.", "Our DFT code, r²SCAN+rVV10+SOC single point with band energies, 2 runs (8 atoms, 4×4×4 k-mesh): 52 s (bands at 10 k-points) and 3.8 min (with a search for the band edges over many further k-points) on 16 vCPUs (Intel Xeon).", "Together these used 9.6 vCPU-hours."]}}